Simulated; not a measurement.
{"formula": "Ca3Al2Si3O12", "space_group": "Ia-3d", "property": "the electronic and static permittivities, Born charges and optical vibrations at Γ", "method": {"name": "the dielectric response, starting from the crystal as relaxed in LDA", "program": "our DFT code", "run_in": "LDA", "as_run": ["Our DFT code calculated the response to a field and the vibrations at Γ by perturbation theory in LDA, for the relaxed crystal."], "by_quantity": ["birefringence: LDA, of the electrons alone, at long wavelengths; in size", "refractive index: LDA, of the electrons alone, at long wavelengths"], "in_general": "Perturbation theory gives the electronic permittivity and, except in most magnets, the Born charges. Where it can't take the ground state's functional, another stands in. Harmonic vibrations give the ions' part. Against measurements, r²SCAN's electronic permittivity was typically 5% off (HSE06's 2%), at worst 31% high or 66% low, and the top frequency 3%. Across 120 crystals, r²SCAN's static permittivity was typically 4% off below 20, and 21% above. Our DFT code gives the electrons' response and force constants. A repeat uses VASP. Our own scripts take slopes where runs give only forces or Berry phases, impose symmetry and sum rules, find the modes, and apply Gonze and Lee's formulas."}, "notes": ["Our DFT code calculated the response to a field and the vibrations at Γ by perturbation theory in LDA, for the relaxed crystal."], "structure": {"cell": {"a": 11.713}, "sites": [["Ca", "24c", 0.125, 0, 0.25], ["Al", "16a", 0, 0, 0], ["Si", "24d", 0.375, 0, 0.25], ["O", "96h", 0.0377, 0.0465, 0.6509]], "relaxed_in": "LDA", "starting_structure": "a measured one from the Crystallography Open Database"}, "values": {"electronic_permittivity": 3.27, "static_permittivity": 8.8, "refractive_index": 1.809, "birefringence": 0, "lowest_optical_vibration_at_Γ_in_cm⁻¹": 155, "highest_vibration_at_Γ_without_the_longitudinal_shift_in_cm⁻¹": 1008, "highest_vibration_at_Γ_with_the_longitudinal_shift_in_cm⁻¹": 1008}, "notes_on_the_results": {"notes": ["Electronic permittivity ε∞, with the ions held: 3.27. Well below the gap and above the vibrations, the mean gives a refractive index of 1.809.", "Born charges in e, as means over directions: Ca +2.41 (principal values +2.12, +2.44 and +2.66), Al +3.16, Si +3.17, O −1.92 (principal values −2.46, −1.70 and −1.61).", "Static permittivity, with the ions free and the cell held: 8.78. Of the 5.51 that the ions add to the mean, 1.53 comes from the vibration at 444 cm⁻¹ (kinetic energy 45% Al, 36% O and 17% Ca), 1.29 from that at 390 cm⁻¹ (56% O and 34% Al) and 0.46 from that at 848 cm⁻¹ (59% O and 41% Si). The lowest vibration that adds 0.1 or more is at 155 cm⁻¹ (70% Ca, 19% O and 10% Al), and adds 0.16. The polar vibrations' mean frequency, weighted by what each adds and taken over inverse squares, is 323 cm⁻¹.", "Optical vibrations at Γ, without the longitudinal shift, run from 155 to 1008 cm⁻¹, and number 237. The lowest one's kinetic energy is 70% Ca, 19% O and 10% Al, and the highest one's 60% O and 39% Si. With the field that a long polar wave brings, the polar vibrations reach 1002 cm⁻¹ at most, so the highest frequency is still the 1008 of one that isn't polar."]}, "run_times": {"this_calculation": ["Our DFT code, LDA DFPT Γ-point phonons, permittivity and Born charges with their ground state (80 atoms, 3×3×3 k-mesh, 3×3×3 k-mesh for the density and further k-points of its own for the field's response): 2.3 min on 16 vCPUs (AMD EPYC)."]}}